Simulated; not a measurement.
{"formula": "K3TaTe2S2", "space_group": "Fmm2", "property": "effective masses", "method": {"name": "r²SCAN+rVV10 without spin–orbit coupling or phonons, as the bare bands' conductivity masses, averaged over each edge's carriers at 300 K", "program": "The DFT code and BoltzTraP2 26.3.1", "known_error": "In our tests against HSE06 with spin–orbit coupling, r²SCAN's mean masses were 8% off for the electrons of 12 semiconductors and 13% off for the holes of nine, which were mostly too light."}, "notes": ["A carrier's mass is the harmonic mean over directions.", "The distance to the next band is the least at one k-point, among the states within 0.1 eV of the edge.", "Spin–orbit coupling on its heavy atoms can change the masses markedly.", "Coordinates of k are in the reciprocal axes of the conventional cell.", "The remaining notes are on the crystal's structure and ground state.", "The gap in r²SCAN+rVV10 is typically 20 to 30% too narrow, by our tests."], "structure": {"cell": {"a": 10.708, "b": 11.998, "c": 8.454}, "sites": [["K", "4a", 0, 0, 0], ["K", "8b", 0.25, 0.25, 0.106], ["Ta", "4a", 0, 0, 0.5279], ["Te", "8c", 0, 0.1836, 0.3528], ["S", "8d", 0.1706, 0, 0.6824]], "relaxed_in": "r²SCAN+rVV10", "starting_structure": "a calculated one from the Open Quantum Materials Database"}, "values": {"electron_mass_mₑ": 1.1, "electron_masses_by_direction_mₑ": {"along b": 0.61, "along a": 1.6, "along c": 2.6}, "electron_density_of_states_mass_mₑ": 1.3, "effective_density_of_conduction_states_at_300_K_per_cm3": 3.9e+19, "conduction_bottom_at": "zone-boundary point k = (0, 0, 1)", "distance_to_the_next_conduction_band_eV": 0.18, "hole_mass_mₑ": 0.87, "hole_masses_by_direction_mₑ": {"along b": 0.51, "along c": 0.76, "along a": 5.9}, "hole_density_of_states_mass_mₑ": 1.2, "effective_density_of_valence_states_at_300_K_per_cm3": 3.3e+19, "valence_top_at": "zone-boundary point k = (0, 0, 1)", "distance_to_the_next_valence_band_eV": 0.32}, "ground_state": {"method": "r²SCAN+rVV10", "program": "dft", "energy_above_hull_meV_per_atom": 31, "magnetic_order": "none"}, "run_times": {"this_property": ["r²SCAN+rVV10 single point with band energies, 2 runs (8 atoms, 45 k-points): 8 s (bands at 14 k-points) and 18 s (bands at 42 k-points) on 4 vCPUs.", "r²SCAN+rVV10 single point with band energies, 4 runs (8 atoms, 45 k-points): from 6 s (bands at 145 k-points) to 21 s (bands at 257 k-points) on 16 vCPUs, summing to 50 s.", "BoltzTraP2, band interpolation and Boltzmann transport (8 atoms, 5 bands, 430 irreducible k-points): 12 s on 4 vCPUs (AMD EPYC).", "Together these used 16 vCPU-minutes."]}}